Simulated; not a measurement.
{"formula": "AgSn2Sb", "space_group": "R-3m", "property": "optical response and colour of a metal", "method": {"name": "r²SCAN+rVV10", "program": "dft", "known_error": "In our tests on 21 metals, its reflectance near 633 nm missed the measured one by 4 percentage points in the median, but by 19 to 28 in copper, TiN and AuAl₂, and in an earlier test by 38 in VN."}, "notes": ["The spectrum is that of independent particles, without local fields or spin–orbit coupling. The free electrons' damping isn't calculated, but taken as 0.1 eV. The transitions between bands are smeared by 0.1 eV, and their lifetimes, which would smooth peaks and dips, are left out.", "A reflectance is a flat surface's at normal incidence, and the colour is that of its mirror reflection in daylight. They and ε are means over polarisations. The film is free-standing and has that mean ε, and the sunlight is AM1.5G. The sphere is far smaller than the wavelength, and a value for a range is a mean over photon energy. The dip is the lowest clear local minimum from 390 to 750 nm, and its place is only rough.", "r²SCAN+rVV10 puts the filled d bands of Ag too high, so any transitions from them begin too low, in a true metal by some tenths of an eV.", "The lowest plasmon is taken as the first energy at which ε₁ rises through zero with an ε₂ under 2, or under 5 if that zero is sharp. The strongest peak of energy loss can lie far higher. Over 8 eV ε₁ often grazes zero, so the plasmon can be many eV wide, and another zero could have counted. Its energy hasn't been tested against measurement."], "structure": {"cell": {"a": 4.211, "c": 20.105}, "sites": [["Ag", "3a", 0, 0, 0], ["Sn", "6c", 0, 0, 0.2574], ["Sb", "3b", 0, 0, 0.5]], "relaxed_in": "r²SCAN+rVV10", "starting_structure": "a calculated one from the Alexandria database"}, "values": {"unscreened_plasma_energy_of_free_electrons_eV": 7.42, "least_unscreened_plasma_energy_over_polarisations_eV": 7.2, "polarisation_of_plasmon_and_onset": "none, as they are those of the mean ε", "lowest_plasmon_eV": 13.08, "interband_onset_eV": null, "reflectance_percent": {"450 nm": 82, "550 nm": 81, "633 nm": 79, "650 nm": 79}, "permittivity_at_633_nm": {"ε1": -27, "ε2": 25}, "dip_in_reflectance": {"wavelength_nm": 620, "reflectance_percent": 79}, "interband_ε2": {"0.5 eV": 179, "0.75 eV": 84, "1 eV": 43, "1.25 eV": 46, "1.5 eV": 34, "2 eV": 23, "3 eV": 7.5, "5 eV": 2.6}, "plasmonic_quality_−ε1/ε2_at_633_nm": 1.1, "colour_CIELAB": {"L*": 92, "a*": 0, "b*": -1, "C*": 1}, "sunlight_absorbed_by_an_opaque_piece_percent": 17, "daylight_through_a_10_nm_film_percent": 14, "width_of_hyperbolic_range_eV": 0.0, "absorption_of_a_small_sphere_in_water_um2_per_um3": {"400 to 700 nm": 6.7, "700 to 1350 nm": 1.9}, "mean_interband_ε2_from_800_to_2500_nm": 66}, "ground_state": {"method": "r²SCAN+rVV10", "program": "dft", "energy_above_hull_meV_per_atom": 116, "magnetic_order": "none"}, "notes_on_the_results": {"notes": ["The free electrons' plasma energy is 7.42 eV (7.2 across c and 7.8 along c). With the transitions between bands, the lowest plasmon lies at 13.08 eV, where the mean ε₁ rises through zero and ε₂, with the free electrons' part, is 0.61.", "Up to 8 eV, the mean ε₂ of the transitions between bands has local peaks of 3.5 at 5.2 eV and 3.1 at 6.4 eV. It is already over 1 at 0.3 eV, the lowest energy that is looked at, so no onset is given. A clear window, in which it stays under 1 just above the plasmon, is looked for only where the plasmon lies under 5 eV.", "At 633 nm, depending on the polarisation, it reflects 76% across c and 85% along c, a contrast of 9 points.", "Between 0.5 and 5 eV, a small sphere of it in water absorbs with its most prominent peak at 4.76 eV, where its cross-section for each volume is 267 μm² per μm³ and ε is −3.4 + 1.6i for the polarisation that absorbs most. The sphere's plasmon needs ε₁ near −3.5 and a small ε₂."]}, "run_times": {"this_property": ["r²SCAN+rVV10 single point with independent-particle optics (4 atoms, 700 k-points, 175-point k-mesh for the optics, 61 bands, k·p interpolation between the k-points): 30 s on 4 vCPUs (AMD EPYC)."]}}